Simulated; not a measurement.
{"formula": "C22H20N2O3", "space_group": "P1", "property": "electric field gradients and quadrupole couplings", "method": {"name": "r²SCAN+rVV10", "program": "dft", "known_error": "In our tests on 74 crystals, 83 quadrupole couplings of various elements lay typically 10% from the measured ones, and within 25% four times in five, though small ones can be far off."}, "notes": ["The gradients are for atoms at rest. Vzz is the tensor's principal value of largest size. A coupling is the size of eQVzz/h, for the isotope's tabulated quadrupole moment Q (Stone, IAEA, INDC(NDS)-0833, 2021). A site's number counts its element's sites in the structure's order.", "Our tests had no ²H, and no ¹⁴N in a molecule. Where water or a CH₃, NH₃ or NH₄ group turns, a measured coupling is an average, and can be far smaller.", "The remaining notes are on the crystal's structure and ground state.", "In a crystal of molecules, the gap in r²SCAN+rVV10 was typically 35 to 45% narrower than by G₀W₀ in our tests."], "caution": "Some of these results are doubtful; see the notes after them.", "values": {"sites": {"C1": {"Vzz_1e21_V_per_m2": 3.97, "asymmetry": 0.22}, "C2": {"Vzz_1e21_V_per_m2": 3.16, "asymmetry": 0.07}, "C3": {"Vzz_1e21_V_per_m2": 2.54, "asymmetry": 0.08}, "C4": {"Vzz_1e21_V_per_m2": 2.15, "asymmetry": 0.42}, "C5": {"Vzz_1e21_V_per_m2": 2.56, "asymmetry": 0.51}, "C6": {"Vzz_1e21_V_per_m2": 3.25, "asymmetry": 0.1}, "C7": {"Vzz_1e21_V_per_m2": 3.11, "asymmetry": 0.09}, "C8": {"Vzz_1e21_V_per_m2": 2.9, "asymmetry": 0.13}, "C9": {"Vzz_1e21_V_per_m2": 3.02, "asymmetry": 0.1}, "C10": {"Vzz_1e21_V_per_m2": 3.05, "asymmetry": 0.1}, "C11": {"Vzz_1e21_V_per_m2": 3.11, "asymmetry": 0.08}, "C12": {"Vzz_1e21_V_per_m2": 2.64, "asymmetry": 0.17}, "C13": {"Vzz_1e21_V_per_m2": 4.0, "asymmetry": 0.22}, "C14": {"Vzz_1e21_V_per_m2": 2.96, "asymmetry": 0.14}, "C15": {"Vzz_1e21_V_per_m2": 2.18, "asymmetry": 0.78}, "C16": {"Vzz_1e21_V_per_m2": 2.32, "asymmetry": 0.74}, "C17": {"Vzz_1e21_V_per_m2": 0.98, "asymmetry": 0.95}, "C18": {"Vzz_1e21_V_per_m2": 1.75, "asymmetry": 0.44}, "C19": {"Vzz_1e21_V_per_m2": 3.05, "asymmetry": 0.08}, "C20": {"Vzz_1e21_V_per_m2": 3.14, "asymmetry": 0.13}, "C21": {"Vzz_1e21_V_per_m2": -2.92, "asymmetry": 0.36}, "C22": {"Vzz_1e21_V_per_m2": 2.93, "asymmetry": 0.14}, "H1": {"Vzz_1e21_V_per_m2": 2.9, "asymmetry": 0.07, "isotope": "2H", "quadrupole_coupling_size_MHz": 0.2, "highest_NQR_line_MHz": 0.154}, "H2": {"Vzz_1e21_V_per_m2": 2.86, "asymmetry": 0.06, "isotope": "2H", "quadrupole_coupling_size_MHz": 0.197, "highest_NQR_line_MHz": 0.151}, "H3": {"Vzz_1e21_V_per_m2": 2.89, "asymmetry": 0.07, "isotope": "2H", "quadrupole_coupling_size_MHz": 0.2, "highest_NQR_line_MHz": 0.153}, "H4": {"Vzz_1e21_V_per_m2": 2.86, "asymmetry": 0.07, "isotope": "2H", "quadrupole_coupling_size_MHz": 0.198, "highest_NQR_line_MHz": 0.152}, "H5": {"Vzz_1e21_V_per_m2": 2.91, "asymmetry": 0.07, "isotope": "2H", "quadrupole_coupling_size_MHz": 0.201, "highest_NQR_line_MHz": 0.154}, "H6": {"Vzz_1e21_V_per_m2": 2.87, "asymmetry": 0.06, "isotope": "2H", "quadrupole_coupling_size_MHz": 0.198, "highest_NQR_line_MHz": 0.152}, "H7": {"Vzz_1e21_V_per_m2": 2.95, "asymmetry": 0.06, "isotope": "2H", "quadrupole_coupling_size_MHz": 0.204, "highest_NQR_line_MHz": 0.156}, "H8": {"Vzz_1e21_V_per_m2": 2.87, "asymmetry": 0.05, "isotope": "2H", "quadrupole_coupling_size_MHz": 0.198, "highest_NQR_line_MHz": 0.151}, "H9": {"Vzz_1e21_V_per_m2": 2.92, "asymmetry": 0.05, "isotope": "2H", "quadrupole_coupling_size_MHz": 0.202, "highest_NQR_line_MHz": 0.153}, "H10": {"Vzz_1e21_V_per_m2": 2.83, "asymmetry": 0.08, "isotope": "2H", "quadrupole_coupling_size_MHz": 0.195, "highest_NQR_line_MHz": 0.15}, "H11": {"Vzz_1e21_V_per_m2": 2.62, "asymmetry": 0.05, "isotope": "2H", "quadrupole_coupling_size_MHz": 0.181, "highest_NQR_line_MHz": 0.138}, "H12": {"Vzz_1e21_V_per_m2": 2.83, "asymmetry": 0.06, "isotope": "2H", "quadrupole_coupling_size_MHz": 0.196, "highest_NQR_line_MHz": 0.15}, "H13": {"Vzz_1e21_V_per_m2": 2.87, "asymmetry": 0.05, "isotope": "2H", "quadrupole_coupling_size_MHz": 0.198, "highest_NQR_line_MHz": 0.151}, "H14": {"Vzz_1e21_V_per_m2": 2.65, "asymmetry": 0.05, "isotope": "2H", "quadrupole_coupling_size_MHz": 0.183, "highest_NQR_line_MHz": 0.14}, "H15": {"Vzz_1e21_V_per_m2": 2.93, "asymmetry": 0.1, "isotope": "2H", "quadrupole_coupling_size_MHz": 0.203, "highest_NQR_line_MHz": 0.157}, "H16": {"Vzz_1e21_V_per_m2": 2.76, "asymmetry": 0.04, "isotope": "2H", "quadrupole_coupling_size_MHz": 0.191, "highest_NQR_line_MHz": 0.145}, "H17": {"Vzz_1e21_V_per_m2": 2.86, "asymmetry": 0.05, "isotope": "2H", "quadrupole_coupling_size_MHz": 0.197, "highest_NQR_line_MHz": 0.151}, "H18": {"Vzz_1e21_V_per_m2": 2.67, "asymmetry": 0.04, "isotope": "2H", "quadrupole_coupling_size_MHz": 0.184, "highest_NQR_line_MHz": 0.14}, "H19": {"Vzz_1e21_V_per_m2": 2.87, "asymmetry": 0.05, "isotope": "2H", "quadrupole_coupling_size_MHz": 0.198, "highest_NQR_line_MHz": 0.151}, "H20": {"Vzz_1e21_V_per_m2": 2.6, "asymmetry": 0.05, "isotope": "2H", "quadrupole_coupling_size_MHz": 0.18, "highest_NQR_line_MHz": 0.137}, "O1": {"Vzz_1e21_V_per_m2": -24.0, "asymmetry": 0.9, "isotope": "17O", "quadrupole_coupling_size_MHz": 14.9, "highest_NQR_line_MHz": 4.0}, "O2": {"Vzz_1e21_V_per_m2": -22.1, "asymmetry": 0.59, "isotope": "17O", "quadrupole_coupling_size_MHz": 13.7, "highest_NQR_line_MHz": 3.87}, "O3": {"Vzz_1e21_V_per_m2": -22.7, "asymmetry": 0.54, "isotope": "17O", "quadrupole_coupling_size_MHz": 14.0, "highest_NQR_line_MHz": 4.0}, "N1": {"Vzz_1e21_V_per_m2": -3.25, "asymmetry": 0.13, "Vzz_axis": "at 62° to its shortest bond (to O)", "isotope": "14N", "quadrupole_coupling_size_MHz": 1.61, "highest_NQR_line_MHz": 1.26}, "N2": {"Vzz_1e21_V_per_m2": -14.3, "asymmetry": 0.62, "Vzz_axis": "at 71° to its shortest bond (to C)", "isotope": "14N", "quadrupole_coupling_size_MHz": 7.05, "highest_NQR_line_MHz": 6.38}}}, "structure": {"cell": {"a": 7.235, "b": 7.918, "c": 8.866, "alpha": 65.4, "beta": 71.75, "gamma": 81.04}, "sites": [["C", "1a", 0, 0, 0], ["C", "1a", 0.0124, 0.6313, 0.6363], ["C", "1a", 0.0943, 0.1549, 0.3803], ["C", "1a", 0.1451, 0.4855, 0.2303], ["C", "1a", 0.1785, 0.1107, 0.8876], ["C", "1a", 0.2091, 0.3079, 0.3196], ["C", "1a", 0.2414, 0.2355, 0.9335], ["C", "1a", 0.2836, 0.0886, 0.7353], ["C", "1a", 0.4069, 0.3376, 0.8281], ["C", "1a", 0.4513, 0.1877, 0.6324], ["C", "1a", 0.513, 0.3135, 0.6774], ["C", "1a", 0.6426, 0.7407, 0.7868], ["C", "1a", 0.6641, 0.9335, 0.0141], ["C", "1a", 0.6814, 0.7246, 0.6296], ["C", "1a", 0.7384, 0.7336, 0.0371], ["C", "1a", 0.7892, 0.7077, 0.8681], ["C", "1a", 0.827, 0.0705, 0.9237], ["C", "1a", 0.848, 0.3597, 0.2559], ["C", "1a", 0.8672, 0.6709, 0.5533], ["C", "1a", 0.9138, 0.183, 0.3479], ["C", "1a", 0.9625, 0.5135, 0.1981], ["C", "1a", 0.9742, 0.6511, 0.7922], ["H", "1a", 0.0894, 0.6223, 0.8541], ["H", "1a", 0.1566, 0.5862, 0.5793], ["H", "1a", 0.146, 0.0158, 0.4475], ["H", "1a", 0.1609, 0.2526, 0.0519], ["H", "1a", 0.2339, 0.6038, 0.1865], ["H", "1a", 0.2357, -0.0088, 0.6993], ["H", "1a", 0.351, 0.289, 0.3416], ["H", "1a", 0.4544, 0.4342, 0.8654], ["H", "1a", 0.5351, 0.1645, 0.5176], ["H", "1a", 0.4963, 0.7795, 0.8466], ["H", "1a", 0.5513, 0.9746, 0.9465], ["H", "1a", 0.5662, 0.7527, 0.5673], ["H", "1a", 0.6444, 0.39, 0.5965], ["H", "1a", 0.6195, 0.6431, 0.1307], ["H", "1a", 0.7091, 0.3753, 0.2287], ["H", "1a", 0.7752, 0.2062, 0.9268], ["H", "1a", 0.824, 0.0652, 0.3914], ["H", "1a", 0.8747, 0.0877, 0.7882], ["H", "1a", 0.898, 0.6588, 0.4304], ["H", "1a", 0.9623, -0.0018, 0.1302], ["O", "1a", 0.0529, 0.8139, 0.0087], ["O", "1a", 0.4302, 0.8136, 0.2832], ["O", "1a", 0.5892, 0.0484, 0.2354], ["N", "1a", 0.5531, 0.9316, 0.1931], ["N", "1a", 0.8935, 0.6953, 0.1202]], "relaxed_in": "r²SCAN+rVV10", "starting_structure": "a measured one from the Crystallography Open Database"}, "ground_state": {"method": "r²SCAN+rVV10", "program": "dft", "energy_above_hull_meV_per_atom": 289, "magnetic_order": "none"}, "notes_on_the_results": {"notes": ["By Löwdin's projections, N1's p orbital along the axis of Vzz holds 1.14 electrons, and the two across it 1.04 each on average; N2's p orbital along the axis of Vzz holds 1.67 electrons, and the two across it 1.04 each on average. These counts move charge from anions to cations, so they compare only between sites with like neighbours, and to about 0.03 electron. In our tests such counts followed large changes of a gradient, but not always those of about 10%.", "Where the asymmetry is near 1, Vzz's sign and axis say little."]}, "run_times": {"this_property": ["r²SCAN+rVV10 single point with electric field gradients (47 atoms, 100 k-points): 29 s on 16 vCPUs (AMD EPYC).", "r²SCAN+rVV10 single point (47 atoms, 100 k-points): 42 s on 16 vCPUs (AMD EPYC).", "Together these used 19 vCPU-minutes."]}}